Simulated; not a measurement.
{"material": "amorphous SiO₂/largely crystalline HfO₂ with an oxide layer of 50% Dy and 50% Sm", "family": "dipole layers between amorphous silica and largely crystalline hafnia", "design": {"dopant": "Dy", "codopant": "Sm", "share": 50}, "added_cations_1e14_per_cm2": {"Dy": 3.63, "Sm": 3.63}, "method": "Learned potentials made this structure. NEP89 quenched the two films, and PET-MAD relaxed them, and then, with every mass set to 25 u, melted the middle of the stack at 5000 K, held it at 3200 K for 4.5 ps, cooled it to 1400 K in 9 ps and then to 100 K, and relaxed it. r²SCAN in our DFT code at 500 eV (PAW, Γ point, dipole correction) then relaxed it for up to 12 steps, towards 0.12 eV/Å. Atoms tagged 0 stayed where the potentials put them, and those tagged 2 moved as one body. The undoped stacks' and crystalline oxides' values were calculated beforehand in our DFT code, with the same PAW files. A threshold shift is the vacuum step of a blank, which is the same stack with a layer of HfO₂, less this stack's. The learned potential is poor for open 4f shells, so it melted Y in place of Dy, and only the DFT relaxation tells the two apart. There Dy is trivalent, with its 4f electrons held in the core, so their levels are left out of the gap. The learned potential is poor for open 4f shells, so it melted Y in place of Sm, and only the DFT relaxation tells the two apart. There Sm is trivalent, with its 4f electrons held in the core, so their levels are left out of the gap.", "check_against_measurements": "This method missed its check: for six elements, differences between mean shifts were 0.32 V off, where 0.25 was allowed and predicting no change gives 0.44. That supports a large change's direction, and not its size. The other quantities are unchecked. Measured with Dy alone, in other stacks: about −0.25 V from a 1 nm cap, of which an unknown share reached the interface (Van Elshocht et al., Journal of Vacuum Science and Technology B 27, 209, 2009). No measured shift was compared for Sm.", "limits": "There is no silicon channel, gate metal or fixed charge, and the layer was put at the interface by hand. The potentials have no explicit long-range electrostatics. PET-MAD's energies favour large dipoles more than r²SCAN's do, so it probably exaggerates differences between layers. The slab's free faces can set its gap. The melt's height is fixed by an assumed volume for each oxide, which the added thickness mostly repeats.", "note": "This is one small glass. Its step scatters from glass to glass by 0.6 to 1.2 V, depending on the layer, so only the mean of many is a prediction. A state's shares are as our DFT code divides it among the atoms, and another division would give other shares.", "caution": "Some of these results are doubtful; see the notes after them.", "zero_of_the_shifts": "The blank only adds HfO₂ to HfO₂, which should shift nothing, yet its vacuum step lies 0.26 ± 0.05 V from that of the stack with no layer, for an unknown cause. So the zero of these shifts is unsure by about that much, and those from the blank were mostly more negative than the measured ones.", "threshold_shift_of_all_cells_V": {"mean": -0.524, "standard_error": 0.077, "cells": 128, "mean_from_the_stack_with_no_layer": -0.259}, "r2SCAN": {"vacuum_step_hafnia_less_silica_eV": -1.354, "slab_gap_eV": 4.53, "highest_filled_state_shares": {"O": 0.95, "Si": 0.0, "Hf": 0.02, "Sm": 0.02, "Dy": 0.0}, "lowest_empty_state_shares": {"O": 0.45, "Si": 0.01, "Hf": 0.52, "Sm": 0.02, "Dy": 0.01}, "threshold_shift_V": 0.606, "largest_force_left_eV_per_angstrom": 0.116, "dopants": {"Dy": {"effective_coordination_number": 4.99, "oxygen_bond_angstrom": 2.217, "share_of_its_oxygens_on_Si": 0.73, "share_of_its_oxygens_on_Hf": 0.13}, "Sm": {"effective_coordination_number": 4.75, "oxygen_bond_angstrom": 2.262, "share_of_its_oxygens_on_Si": 0.24, "share_of_its_oxygens_on_Hf": 0.76}}, "Si_O_Si_bridges": 42, "oxygens_on_one_Si": 12, "O_O_bonds": 0}, "structure_from_the_learned_potentials": {"cell_angstrom": [10.5, 10.5, 29.0], "elements": "O Si Si O Si Si O O O O O O O O Si Si O Si O O Si O Si O O O O O O O O O Si Si Si Si O Si O O O O O O O O O Si Si Si O O Si O Si Si Si O O Si O Si O O O O O O O O Si O O O O Hf O Hf Hf O O Hf O O Hf O O O O O O O O O Hf O O O O Hf Hf O Hf Hf Hf O O Hf O Hf O O Hf Hf Hf O Hf O Hf Hf O Hf O O O O O O O O O O O O Hf O O Hf O O Hf Hf O O Sm Sm O O Sm Dy Dy O Sm O O O O Dy O O Dy O O O", "tags": "00111101010010011110101010000111100000111001111110000100010111100000100121211221211121122222111212121221122221222221121211111112212111122221121211111111111111111111", "positions_angstrom": [[3.792, 8.636, 7.621], [7.759, 6.128, 5.888], [9.932, 1.132, 9.381], [6.853, 9.06, 12.163], [10.483, 8.764, 8.893], [0.668, 8.942, 11.863], [2.529, 9.743, 5.692], [4.024, 5.208, 9.824], [0.84, 8.974, 7.495], [9.665, 7.379, 8.88], [9.82, 1.981, 8.024], [0.315, 0.647, 6.004], [0.88, 8.774, 10.25], [5.934, 2.507, 5.598], [5.158, 8.145, 8.362], [5.694, 9.266, 11.073], [9.313, 1.534, 13.418], [3.105, 1.418, 9.027], [7.127, 8.512, 15.551], [5.305, 6.587, 7.98], [5.852, 9.414, 15.999], [7.894, 6.068, 7.499], [5.051, 1.433, 14.066], [7.062, 10.428, 5.552], [6.214, 2.523, 10.076], [6.581, 5.103, 5.44], [7.075, 1.338, 7.75], [5.059, 8.904, 5.314], [7.426, 7.683, 5.479], [5.287, 8.195, 9.95], [1.928, 4.268, 11.441], [6.269, 0.058, 10.168], [5.931, 3.042, 11.579], [0.003, 4.905, 6.027], [1.467, 10.311, 6.777], [2.9, 5.617, 5.821], [6.392, 8.9, 7.62], [5.436, 4.038, 5.905], [6.106, 1.821, 12.765], [4.378, 3.467, 11.698], [8.918, 1.65, 10.554], [0.161, 3.307, 5.874], [8.515, 2.015, 5.701], [3.666, 0.945, 13.29], [1.699, 10.164, 12.358], [0.846, 1.354, 10.104], [2.925, 2.981, 9.376], [8.35, 5.047, 11.371], [6.069, 1.287, 9.035], [7.073, 1.446, 6.131], [10.377, 5.223, 7.626], [4.625, 1.343, 8.329], [3.629, 8.592, 5.985], [8.642, 5.044, 9.754], [6.535, 8.962, 5.981], [9.963, 1.967, 6.404], [4.356, 5.309, 8.245], [5.706, 0.204, 14.949], [9.2, 5.596, 5.306], [3.224, 0.064, 11.97], [3.338, 0.698, 10.49], [3.257, 3.994, 10.602], [9.522, 10.075, 9.037], [1.372, 5.433, 5.353], [4.016, 4.548, 5.234], [2.956, 5.472, 7.446], [5.168, 4.098, 7.52], [2.117, 0.875, 7.85], [9.665, 4.364, 12.018], [3.246, 7.139, 5.413], [9.157, 5.873, 8.479], [0.906, 8.002, 16.342], [4.321, 7.554, 23.766], [0.795, 6.537, 19.882], [0.823, 10.368, 23.721], [6.097, 0.188, 19.538], [4.398, 9.306, 19.898], [0.823, 3.748, 22.231], [4.323, 9.0, 22.244], [7.857, 6.537, 19.719], [6.075, 5.163, 21.75], [2.607, 5.502, 19.661], [9.666, 9.323, 18.142], [4.35, 8.754, 16.153], [4.322, 3.747, 22.233], [8.573, 2.239, 16.468], [4.326, 1.311, 19.96], [6.075, 10.413, 21.76], [0.822, 5.114, 23.706], [7.82, 10.368, 23.721], [7.825, 5.115, 23.706], [2.573, 5.162, 21.75], [7.711, 9.324, 20.032], [0.712, 3.492, 16.381], [2.544, 0.248, 19.585], [7.82, 2.31, 23.762], [2.459, 9.452, 18.043], [7.82, 7.555, 23.765], [6.035, 4.135, 18.077], [6.072, 6.41, 23.336], [10.126, 2.044, 15.175], [4.321, 2.308, 23.764], [0.823, 9.002, 22.246], [1.02, 2.966, 18.327], [7.705, 2.854, 18.157], [2.573, 2.633, 21.949], [9.573, 7.887, 21.955], [7.822, 9.001, 22.245], [9.571, 10.414, 21.765], [6.1, 5.501, 19.608], [6.072, 7.887, 21.953], [2.572, 10.414, 21.762], [9.572, 6.408, 23.336], [9.571, 1.166, 23.345], [2.572, 6.41, 23.336], [0.88, 9.311, 20.131], [9.519, 5.384, 19.652], [0.822, 2.31, 23.761], [9.533, 0.01, 19.698], [6.072, 1.162, 23.343], [0.832, 0.65, 15.706], [0.8, 8.03, 18.43], [2.743, 4.181, 18.04], [7.742, 4.024, 20.082], [0.99, 4.011, 20.069], [4.322, 6.59, 19.916], [5.967, 1.64, 18.077], [9.572, 2.635, 21.951], [4.326, 10.366, 23.718], [8.134, 6.52, 11.915], [4.324, 5.114, 23.707], [9.723, 6.62, 17.91], [2.714, 1.685, 18.032], [0.633, 1.27, 19.414], [4.274, 7.988, 18.312], [9.573, 5.162, 21.749], [6.071, 2.634, 21.95], [7.821, 3.749, 22.232], [2.573, 7.888, 21.954], [4.325, 4.046, 20.127], [4.383, 2.811, 18.553], [2.572, 1.165, 23.344], [8.012, 1.304, 19.447], [0.822, 7.554, 23.765], [7.852, 7.99, 18.015], [2.614, 3.536, 15.187], [6.116, 9.6, 17.688], [4.624, 2.652, 14.987], [2.184, 9.529, 15.805], [0.255, 2.494, 11.869], [0.842, 5.59, 12.921], [7.03, 4.171, 11.826], [0.317, 5.897, 16.073], [5.919, 6.907, 18.017], [9.665, 6.289, 14.396], [4.326, 9.39, 11.944], [9.582, 3.847, 18.34], [8.059, 0.451, 12.075], [2.031, 5.486, 14.761], [9.644, 9.319, 12.353], [8.339, 7.789, 13.535], [1.159, 7.629, 12.599], [2.581, 6.89, 18.104], [1.009, 3.006, 13.864]]}, "structure_after_r2SCAN": {"cell_angstrom": [10.5, 10.5, 29.0], "elements": "O Si Si O Si Si O O O O O O O O Si Si O Si O O Si O Si O O O O O O O O O Si Si Si Si O Si O O O O O O O O O Si Si Si O O Si O Si Si Si O O Si O Si O O O O O O O O Si O O O O Hf O Hf Hf O O Hf O O Hf O O O O O O O O O Hf O O O O Hf Hf O Hf Hf Hf O O Hf O Hf O O Hf Hf Hf O Hf O Hf Hf O Hf O O O O O O O O O O O O Hf O O Hf O O Hf Hf O O Sm Sm O O Sm Dy Dy O Sm O O O O Dy O O Dy O O O", "tags": "00111101010010011110101010000111100000111001111110000100010111100000100121211221211121122222111212121221122221222221121211111112212111122221121211111111111111111111", "positions_angstrom": [[3.792, 8.636, 7.621], [7.759, 6.128, 5.888], [9.863, 1.08, 9.351], [6.939, 9.113, 12.094], [10.498, 8.759, 8.894], [0.756, 9.108, 11.816], [2.529, 9.743, 5.692], [4.036, 5.249, 9.815], [0.84, 8.974, 7.495], [9.715, 7.352, 8.925], [9.82, 1.981, 8.024], [0.315, 0.647, 6.004], [0.955, 8.842, 10.217], [5.934, 2.507, 5.598], [5.158, 8.145, 8.362], [5.759, 9.34, 11.046], [9.411, 1.647, 13.271], [3.117, 1.463, 8.975], [7.476, 8.815, 15.255], [5.305, 6.587, 7.98], [6.158, 9.678, 15.647], [7.894, 6.068, 7.499], [5.294, 1.66, 13.904], [7.062, 10.428, 5.552], [6.174, 2.687, 9.94], [6.581, 5.103, 5.44], [7.075, 1.338, 7.75], [5.059, 8.904, 5.314], [7.426, 7.683, 5.479], [5.279, 8.268, 9.951], [1.82, 4.395, 11.213], [6.269, 0.167, 10.169], [5.89, 3.236, 11.42], [0.003, 4.905, 6.027], [1.467, 10.311, 6.777], [2.9, 5.617, 5.821], [6.392, 8.9, 7.62], [5.436, 4.038, 5.905], [6.207, 2.039, 12.55], [4.294, 3.515, 11.632], [8.813, 1.673, 10.448], [0.161, 3.307, 5.874], [8.515, 2.015, 5.701], [3.817, 1.162, 13.26], [1.858, 10.253, 12.394], [0.765, 1.25, 10.104], [2.886, 3.03, 9.278], [8.295, 5.184, 11.306], [6.073, 1.358, 9.019], [7.073, 1.446, 6.131], [10.377, 5.223, 7.626], [4.625, 1.343, 8.329], [3.629, 8.592, 5.985], [8.624, 5.018, 9.714], [6.535, 8.962, 5.981], [9.963, 1.967, 6.404], [4.356, 5.309, 8.245], [6.11, 0.423, 14.564], [9.2, 5.596, 5.306], [3.337, 0.248, 11.954], [3.35, 0.841, 10.479], [3.193, 4.047, 10.505], [9.474, 10.024, 9.005], [1.372, 5.433, 5.353], [4.016, 4.548, 5.234], [2.956, 5.472, 7.446], [5.168, 4.098, 7.52], [2.117, 0.875, 7.85], [9.536, 4.449, 12.013], [3.246, 7.139, 5.413], [9.157, 5.873, 8.479], [1.174, 8.223, 15.937], [4.705, 8.056, 23.348], [1.187, 7.036, 19.481], [1.207, 10.871, 23.304], [6.457, 0.669, 19.147], [4.752, 9.785, 19.512], [1.207, 4.251, 21.814], [4.707, 9.502, 21.826], [8.185, 7.001, 19.376], [6.459, 5.666, 21.332], [2.959, 5.969, 19.248], [10.094, 9.862, 17.699], [4.7, 8.968, 15.704], [4.706, 4.25, 21.816], [8.983, 2.457, 16.29], [4.705, 1.788, 19.533], [6.459, 10.916, 21.342], [1.206, 5.616, 23.288], [8.204, 10.87, 23.303], [8.209, 5.617, 23.289], [2.957, 5.665, 21.333], [8.096, 9.817, 19.611], [1.052, 3.576, 16.024], [2.941, 0.659, 19.127], [8.204, 2.812, 23.344], [2.863, 9.859, 17.584], [8.204, 8.057, 23.347], [6.431, 4.591, 17.671], [6.456, 6.912, 22.918], [10.418, 2.133, 14.932], [4.705, 2.81, 23.347], [1.207, 9.504, 21.829], [1.402, 3.382, 17.984], [8.095, 3.32, 17.833], [2.957, 3.136, 21.531], [9.957, 8.39, 21.537], [8.206, 9.504, 21.827], [9.955, 10.916, 21.347], [6.439, 5.976, 19.188], [6.456, 8.389, 21.536], [2.956, 10.917, 21.344], [9.956, 6.911, 22.919], [9.955, 1.669, 22.928], [2.956, 6.912, 22.918], [1.269, 9.788, 19.71], [9.885, 5.894, 19.268], [1.206, 2.813, 23.343], [9.921, 0.495, 19.284], [6.456, 1.665, 22.925], [1.233, 0.796, 15.305], [1.186, 8.505, 17.987], [3.043, 4.626, 17.644], [8.178, 4.491, 19.663], [1.302, 4.503, 19.681], [4.665, 7.072, 19.528], [6.379, 2.105, 17.705], [9.956, 3.137, 21.533], [4.71, 10.868, 23.3], [8.24, 6.694, 11.762], [4.708, 5.616, 23.289], [10.059, 7.154, 17.618], [3.087, 2.13, 17.638], [1.024, 1.734, 19.057], [4.602, 8.433, 17.926], [9.957, 5.665, 21.331], [6.455, 3.137, 21.532], [8.205, 4.252, 21.814], [2.957, 8.391, 21.536], [4.702, 4.518, 19.686], [4.762, 3.264, 18.114], [2.956, 1.667, 22.926], [8.39, 1.796, 19.131], [1.206, 8.057, 23.348], [8.224, 8.479, 17.633], [2.873, 3.629, 14.707], [6.336, 10.032, 17.286], [5.001, 2.848, 14.889], [2.488, 9.565, 15.015], [0.164, 2.655, 11.657], [0.813, 5.724, 12.722], [6.867, 4.462, 11.682], [0.548, 5.991, 15.92], [6.244, 7.332, 17.62], [9.744, 6.331, 14.256], [4.419, 9.559, 11.955], [9.994, 4.481, 17.798], [8.058, 0.561, 12.076], [2.19, 5.635, 14.361], [9.738, 9.518, 12.243], [8.559, 7.937, 13.405], [1.18, 7.829, 12.655], [2.946, 7.31, 17.679], [1.089, 3.142, 13.521]]}, "notes_on_the_results": {"known_limit": "Where our DFT code holds a lanthanide's 4f shell in the core, it uses pslibrary's PAW files with an added f projector. That projector was set by agreement with VASP, so a repeat in VASP isn't wholly independent. "}, "run_times": ["melt and quench of 2 cells with the learned potential PET-MAD, 64 runs (164 atoms): 3,714 to 6,602 s each on 4 vCPUs (AMD EPYC).", "r²SCAN relaxation in our DFT code, 128 runs (164 atoms): 125 to 1,239 s each on 16 vCPUs (AMD EPYC, Intel Xeon).", "HSE06 single point in our DFT code, 4 runs (164 atoms): 522 to 854 s each on 16 vCPUs (AMD EPYC, Intel Xeon)."]}